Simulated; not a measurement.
{"formula": "ZnMn2GeO6", "space_group": "R3", "property": "piezoelectric response", "method": {"name": "r²SCAN+U (U = 1.7 eV on Mn), from the Berry phases and stresses of strained cells, the Born charges and the vibrations at Γ, at 0 K, with those charges from Berry phases, and with the electronic permittivity in HSE06, in its magnetic order", "program": "dft", "known_error": "In our tests of r²SCAN on three crystals like wurtzite, d₃₃ was 2 to 20% from the measured one, and a soft crystal's coefficients, or those whose electrons' and atoms' parts largely cancel, can be much further off; none of those tests was on a magnet."}, "notes": ["Perturbation theory here doesn't take r²SCAN with spin, so the electronic permittivity, on which k² and g rest in part, is HSE06's. In our tests HSE06's electronic permittivity was 5% below the measured one in MnO, and 7 to 25% below PBEsol+U's in four oxides.", "The coefficients are the independent ones of one domain, in Voigt's notation, with x along a and y in the plane of a and b. e is for a held strain, and d for a free crystal. Both change sign in the inverted crystal.", "The remaining notes are on the crystal's structure and ground state.", "In our tests on oxides, the gap in r²SCAN with a U missed measured ones by 0.5 eV on average, and was about as often too wide as too narrow.", "r²SCAN+U can choose the wrong magnetic order, or give one to a crystal that really has none."], "values": {"largest_longitudinal_e_C_per_m2": 1.1, "largest_longitudinal_d_pC_per_N": 5.3, "largest_shear_d_pC_per_N": 9.1, "size_of_hydrostatic_d_pC_per_N": 5.7, "largest_longitudinal_g_mV_m_per_N": 37.5, "largest_thickness_coupling_k2_percent": 3.2, "largest_shear_thickness_coupling_k2_percent": 2.3, "largest_clamped_film_e31f_C_per_m2": 0.6, "largest_harvesting_figure_GPa": 2.8, "e_C_per_m2": {"e11": 0.2, "e14": -0.16, "e15": -0.29, "e22": -0.2, "e31": -0.91, "e33": -1.1}, "d_pC_per_N": {"d11": 1.5, "d14": -4.6, "d15": -7.7, "d22": -1.7, "d31": -1.1, "d33": -3.5}, "elastic_constants_GPa": {"C11": 339, "C12": 152, "C13": 104, "C33": 248, "C44": 44.8, "C14": 16.6, "C15": 1.1}}, "structure": {"cell": {"a": 5.006, "c": 14.034}, "sites": [["Zn", "3a", 0, 0, 0], ["Mn", "3a", 0, 0, 0.2114], ["Mn", "3a", 0, 0, 0.7312], ["Ge", "3a", 0, 0, 0.5273], ["O", "9b", 0.0116, 0.3789, 0.7954], ["O", "9b", 0.043, 0.6917, 0.2806]], "relaxed_in": "r²SCAN+U (U = 1.7 eV on Mn)", "starting_structure": "a calculated one from the Alexandria database"}, "ground_state": {"method": "r²SCAN+U", "program": "dft", "energy_above_hull_meV_per_atom": 43, "magnetic_order": "ferromagnetic"}, "notes_on_the_results": {"notes": ["The longitudinal e is largest in size along c, at −1.10 C/m². Of that, −0.08 comes from the electrons with the atoms held, and −1.02 from the atoms' shifts.", "A plate's most nearly longitudinal thickness vibration has a coupling k² of up to 3.2%, with the plate's normal along (x, y, z) = (0.09, 0.55, 0.83). Along it, the static permittivity with the cell held is 16.7, and the stiffness against stretching is 225 GPa. A shear thickness vibration's k² is up to 2.3%, with the normal along (x, y, z) = (0.62, 0.79, 0.00). Its motion is along (x, y, z) = (−0.23, 0.15, 0.96), with an e of 0.34 C/m² in size and a stiffness at zero field of 40.2 GPa. The static permittivity along that normal is 14.4.", "In a film that its substrate holds in the plane, the transverse coefficient e₃₁,f, which is the charge on its faces for a stretch in the plane, is up to 0.60 C/m² in size, with the film's normal along (x, y, z) = (0.94, 0.33, 0.08). With that normal, e₃₁,f is −0.60 C/m² for a stretch along (x, y, z) = (−0.34, 0.89, 0.31), against −0.01 for one across that. Of the −0.60, −0.17 comes from the electrons with the atoms held, and −0.43 from the atoms' shifts, which follow the vibration at 496 cm⁻¹ (74% O and 22% Mn, by kinetic energy). The harvesting figure e₃₁,f²/ε is up to 2.8 GPa, with the normal along (x, y, z) = (0.94, 0.33, 0.07), where the film's relative permittivity is 14.7.", "In size, the largest longitudinal d is 5.3 pC/N, along (x, y, z) = (0.19, 0.78, 0.59). The largest voltage coefficient g of a plate with electrodes on its faces, which is d over the free crystal's permittivity, both along its normal, is 37.5 mV m/N, along (x, y, z) = (0.20, 0.82, 0.53). The largest shear coefficient of any cut is 9.1 pC/N in size, with the field along (x, y, z) = (0.70, 0.70, 0.09), and the shear in a plane that contains the field. The hydrostatic coefficient, which is the polarisation that an equal pressure on all sides gives, is 5.7 pC/N in size. For a field along the polar axis, in whichever sense gives the larger result, the least of the three principal strain coefficients is 1.1 pC/N, so the crystal swells in every direction.", "For comparison, the crystal was relaxed again and calculated wholly in PBEsol, with a U of 3.9 eV on Mn. Its volume there is 0.4% larger. Its gap on the k-mesh is then 0.94 eV. That gives a largest longitudinal e of 1.05 C/m² and d of 5.8 pC/N. That relaxation, and any run in PBEsol with phonons or Berry phases, count in this record's times, but not in its values.", "The remaining notes are on the crystal's structure and ground state.", "The gap depends on the magnetic order: on the k-points of the final runs in r²SCAN+U, an order with opposed spins at +0.6 meV per Mn has a gap about 0.4 eV wider than the given order's."]}, "run_times": {"this_property": ["r²SCAN+U finite-difference Γ-point phonons with their ground state (10 atoms, 6×6×6 k-mesh, spin-polarised): 4.1 min on 16 vCPUs (Intel Xeon).", "r²SCAN+U single point with Berry-phase polarisation, 25 runs (10 atoms, spin-polarised): from 13 s to 2.1 min (both of those: 8×8×8 k-mesh) on 16 vCPUs, summing to 16 min.", "r²SCAN+U single point with Berry-phase polarisation (10 atoms, 7×7×7 k-mesh, spin-polarised): 43 s on 4 vCPUs (Intel Xeon).", "HSE06 single point (10 atoms, 98 k-points, spin-polarised): 29 s on 16 vCPUs (Intel Xeon).", "HSE06 DFPT permittivity and Born charges with their ground state (10 atoms, 98 k-points, further k-points of its own for the field's response, spin-polarised): 4.3 min on 32 vCPUs (Intel Xeon).", "PBEsol+U single point, 3 runs (10 atoms, spin-polarised): from 8 s (98 k-points) to 20 s (8×8×8 k-mesh) on 4 vCPUs (AMD EPYC), summing to 46 s.", "PBEsol+U relaxation (10 atoms, 98 k-points, spin-polarised, 6 steps): 19 s on 4 vCPUs (Intel Xeon).", "PBEsol+U relaxation (10 atoms, 200 k-points, spin-polarised, 2 steps): 7 s on 16 vCPUs (AMD EPYC).", "PBEsol+U single point with band energies (10 atoms, 432 k-points, bands at 249 k-points, spin-polarised): 22 s on 16 vCPUs (AMD EPYC).", "PBEsol+U single point with band energies, 2 runs (10 atoms, 432 k-points, spin-polarised): 26 s (bands at 52 k-points) and 34 s (bands at 30 k-points) on 4 vCPUs.", "PBEsol+U DFPT Γ-point phonons, permittivity and Born charges with their ground state (10 atoms, 6×6×6 k-mesh, further k-points of its own for the field's response, spin-polarised): 86 s on 16 vCPUs (Intel Xeon).", "PBEsol+U single point with Berry-phase polarisation (10 atoms, 9×9×9 k-mesh, spin-polarised): 48 s on 4 vCPUs (Intel Xeon).", "PBEsol+U single point with Berry-phase polarisation, 4 runs (10 atoms, 9×9×9 k-mesh, spin-polarised): 13 to 61 s each on 16 vCPUs, summing to 2.0 min.", "Together these used 9.2 vCPU-hours."]}}